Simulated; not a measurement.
{"formula": "Y(CN2)F", "space_group": "Cmcm", "property": "effective masses", "method": {"name": "r²SCAN without spin–orbit coupling or phonons, as the bare bands' conductivity masses, averaged over each edge's carriers at 300 K", "program": "The DFT code and BoltzTraP2 26.3.1", "known_error": "In our tests against HSE06 with spin–orbit coupling, r²SCAN's mean masses were 8% off for the electrons of 12 semiconductors and 13% off for the holes of nine, which were mostly too light."}, "notes": ["A carrier's mass is the harmonic mean over directions.", "The distance to the next band is the least at one k-point, among the states within 0.1 eV of the edge.", "Coordinates of k are in the reciprocal axes of the conventional cell.", "The remaining notes are on the crystal's structure and ground state.", "The gap in r²SCAN is typically 20 to 30% too narrow, by our tests."], "values": {"electron_mass_mₑ": 0.6, "electron_masses_by_direction_mₑ": {"along b": 0.44, "along a": 0.73, "along c": 0.76}, "electron_density_of_states_mass_mₑ": 0.61, "effective_density_of_conduction_states_at_300_K_per_cm3": 1.2e+19, "conduction_bottom_at": "zone-boundary point k = (0, 1, 0)", "distance_to_the_next_conduction_band_eV": 1.0, "hole_mass_mₑ": 0.95, "hole_masses_by_direction_mₑ": {"along b": 0.66, "along c": 0.73, "along a": 3.7}, "hole_density_of_states_mass_mₑ": 1.2, "effective_density_of_valence_states_at_300_K_per_cm3": 3.2e+19, "valence_top_at": "zone-boundary point k = (0, 1, 0)", "distance_to_the_next_valence_band_eV": 0.4}, "structure": {"cell": {"a": 3.49, "b": 9.076, "c": 7.433}, "sites": [["Y", "4c", 0, 0.2688, 0.25], ["C", "4a", 0, 0, 0], ["N", "8f", 0, 0.127, 0.5543], ["F", "4c", 0, 0.612, 0.25]], "relaxed_in": "r²SCAN", "starting_structure": "a calculated one from the Alexandria database"}, "ground_state": {"method": "r²SCAN", "program": "dft", "energy_above_hull_meV_per_atom": 17, "magnetic_order": "none"}, "run_times": {"this_property": ["r²SCAN single point with band energies, 4 runs (10 atoms, 80 k-points): from 8 s (bands at 31 k-points) to 13 s (bands at 120 k-points) on 4 vCPUs (AMD EPYC), summing to 40 s.", "r²SCAN single point with band energies, 2 runs (10 atoms, 80 k-points, bands at 320 k-points): 8 s each on 16 vCPUs (AMD EPYC).", "BoltzTraP2, band interpolation and Boltzmann transport (10 atoms, 3 bands, 386 irreducible k-points): 19 s on 4 vCPUs (AMD EPYC).", "Together these used 8.2 vCPU-minutes."]}}